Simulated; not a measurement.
{"formula": "Pd6ZnAs2", "space_group": "C2/m", "property": "optical response and colour of a metal", "method": {"name": "r²SCAN", "program": "dft", "known_error": "In our tests on 21 metals, its reflectance near 633 nm missed the measured one by 4 percentage points in the median, but by 19 to 28 in copper, TiN and AuAl₂, and in an earlier test by 38 in VN."}, "notes": ["The spectrum is that of independent particles, without local fields or spin–orbit coupling. The free electrons' damping isn't calculated, but taken as 0.1 eV. The transitions between bands are smeared by 0.1 eV, and their lifetimes, which would smooth peaks and dips, are left out.", "A reflectance is a flat surface's at normal incidence, and the colour is that of its mirror reflection in daylight. They and ε are means over polarisations. The film is free-standing and has that mean ε, and the sunlight is AM1.5G. The sphere is far smaller than the wavelength, and a value for a range is a mean over photon energy.", "The lowest plasmon is taken as the first energy at which ε₁ rises through zero with an ε₂ under 2, or under 5 if that zero is sharp. The strongest peak of energy loss can lie far higher. Over 8 eV ε₁ often grazes zero, so the plasmon can be many eV wide, and another zero could have counted. Its energy hasn't been tested against measurement."], "structure": {"cell": {"a": 13.161, "b": 4.311, "c": 5.162, "beta": 112.01}, "sites": [["Pd", "4i", 0.1139, 0, 0.5393], ["Pd", "4i", 0.2181, 0, 0.1415], ["Pd", "4i", 0.4449, 0, 0.1956], ["Zn", "2a", 0, 0, 0], ["As", "4i", 0.349, 0, 0.6699]], "relaxed_in": "r²SCAN", "starting_structure": "a calculated one from the Alexandria database"}, "values": {"unscreened_plasma_energy_of_free_electrons_eV": 4.68, "least_unscreened_plasma_energy_over_polarisations_eV": 4.09, "polarisation_of_plasmon_and_onset": "in the direction in which the crystal conducts best", "lowest_plasmon_eV": 16.69, "interband_onset_eV": null, "reflectance_percent": {"450 nm": 50, "550 nm": 58, "633 nm": 62, "650 nm": 63}, "permittivity_at_633_nm": {"ε1": -8.3, "ε2": 16}, "interband_ε2": {"0.5 eV": 95, "0.75 eV": 72, "1 eV": 41, "1.25 eV": 27, "1.5 eV": 22, "2 eV": 16, "3 eV": 9.8, "5 eV": 6.5}, "plasmonic_quality_−ε1/ε2_at_633_nm": 0.5, "colour_CIELAB": {"L*": 81, "a*": 1, "b*": 8, "C*": 8}, "sunlight_absorbed_by_an_opaque_piece_percent": 35, "daylight_through_a_10_nm_film_percent": 30, "width_of_hyperbolic_range_eV": 0.0, "absorption_of_a_small_sphere_in_water_um2_per_um3": {"400 to 700 nm": 21, "700 to 1350 nm": 4.5}, "mean_interband_ε2_from_800_to_2500_nm": 48}, "ground_state": {"method": "r²SCAN", "program": "dft", "energy_above_hull_meV_per_atom": 116, "magnetic_order": "none"}, "notes_on_the_results": {"notes": ["The free electrons' plasma energy is 4.68 eV (5.0 along b, 4.9 perpendicular to the ab plane and 4.1 along a). The plasmon is given for light polarised in the direction in which the crystal conducts best. That polarisation's ε₁ first rises through zero at 5.17 eV, but with an ε₂ of 6.0 that is too damped to count as a plasmon. The lowest zero that is sharp, or has little loss, is the plasmon at 16.69 eV.", "For light polarised in the direction in which the crystal conducts best, the ε₂ of the transitions between bands is already over 1 at 0.3 eV, the lowest energy that is looked at, so no onset is given. A clear window, in which it stays under 1 just above the plasmon, is looked for only where the plasmon lies under 5 eV.", "At 633 nm, depending on the polarisation, the reflectance runs from 59 to 65%, a contrast of 6 points.", "The absorption of a small sphere of it in water has no strong, clear peak between 0.5 and 5 eV, but rises to 62 μm² per μm³ by 5 eV. The sphere's plasmon needs ε₁ near −3.5 and a small ε₂.", "From 4.50 eV to 7.38 eV, ε₁ is negative for one polarisation and positive for another, and that is the widest of several such stretches. But to count as hyperbolic it has to be larger in size than ε₂ in both, and no such range is 0.05 eV wide. Within that stretch it comes nearest at 4.64 eV, where ε is −0.77 + 7.0i at 24° from c and 0.69 + 6.1i at 46° from a."]}, "run_times": {"this_property": ["r²SCAN single point with independent-particle optics (9 atoms, 420 k-points, 210-point k-mesh for the optics, 149 bands, k·p interpolation between the k-points): 5.7 min on 4 vCPUs (Intel Xeon)."]}}